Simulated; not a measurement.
{"formula": "Ca2Ir2InAl3", "space_group": "Cm", "property": "Mössbauer parameters", "of": {"nucleus": "193Ir"}, "method": {"name": "r²SCAN", "program": "dft", "known_error": "These runs use's own PAW data, which differ from the ground state's."}, "notes": ["Spin–orbit coupling is left out, which can move the gradients at and beside Ir and In. In our tests it moved some heavy elements' by next to nothing, and Bi's in Bi₂Se₃ by over half."], "values": {"sites": {"Ir1": {"isomer_shift_mm_per_s": 1.12, "quadrupole_splitting_mm_per_s": 2.47, "Vzz_1e21_V_per_m2": 15.7, "asymmetry": 0.33, "Vzz_axis": "along a"}, "Ir2": {"isomer_shift_mm_per_s": 1.05, "quadrupole_splitting_mm_per_s": 1.77, "Vzz_1e21_V_per_m2": 11.2, "asymmetry": 0.37, "Vzz_axis": "at 68° to its shortest bond (to Al)"}}, "mean_isomer_shift_mm_per_s": 1.08}, "structure": {"cell": {"a": 10.646, "b": 4.207, "c": 7.351, "beta": 90.2}, "sites": [["Ca", "2a", 0, 0, 0], ["Ca", "2a", 0.117, 0, 0.4883], ["Ir", "2a", 0.2693, 0, 0.9893], ["Ir", "2a", 0.8347, 0, 0.4733], ["In", "2a", 0.416, 0, 0.6865], ["Al", "2a", 0.3754, 0, 0.2943], ["Al", "2a", 0.7275, 0, 0.1712], ["Al", "2a", 0.7274, 0, 0.7932]], "relaxed_in": "r²SCAN", "starting_structure": "a calculated one from the Open Quantum Materials Database"}, "ground_state": {"method": "r²SCAN", "program": "dft", "energy_above_hull_meV_per_atom": 101, "magnetic_order": "none"}, "notes_on_the_results": {"notes": ["The parameters are for atoms at rest. Velocities are for the γ ray of 73 keV. The splitting has the sign of eQVzz, for the ground level's tabulated quadrupole moment Q of +751 mb (Stone, IAEA, INDC(NDS)-0833, 2021). A site's number counts its element's sites in the structure's order.", "By Löwdin's projections in the DFT code, Ir1's d orbitals hold 8.29 electrons, and dxy + dx²−y² − (dxz + dyz)/2 − dz² is −0.09, with z along the axis of Vzz; Ir2's d orbitals hold 8.29 electrons, and dxy + dx²−y² − (dxz + dyz)/2 − dz² is −0.09, with z along the axis of Vzz. These counts move charge from anions to cations, so they compare only between sites with like neighbours, and to about 0.03 electron. A positive imbalance makes Vzz more positive, but uneven p orbitals, which aren't counted, often outweigh it.", "The isomer shift is against Ir metal, from the density at the nucleus by a straight line that is fitted to the measured shifts of 7 sites. So few sites make the known error itself unsure, and five of them are complex ions, which we calculated in salts of our own choice."]}, "run_times": {"this_property": ["r²SCAN single point with electric field gradients (8 atoms, 2,520 k-points): 3.0 min on 4 vCPUs (Intel Xeon).", "r²SCAN single point with electric field gradients on a coarser k-mesh as a check (8 atoms, 1,296 k-points): 2.4 min on 4 vCPUs (Intel Xeon).", "r²SCAN single point (8 atoms, 540 k-points): 52 s on 16 vCPUs (Intel Xeon).", "Together these used 36 vCPU-minutes."]}}